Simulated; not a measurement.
{"formula": "YScPtCu", "space_group": "Amm2", "property": "optical response and colour of a metal", "method": {"name": "r²SCAN", "program": "dft", "known_error": "In our tests on 21 metals, its reflectance near 633 nm missed the measured one by 4 percentage points in the median, but by 19 to 28 in copper, TiN and AuAl₂, and in an earlier test by 38 in VN."}, "notes": ["The spectrum is that of independent particles, without local fields or spin–orbit coupling. The free electrons' damping isn't calculated, but taken as 0.1 eV. The transitions between bands are smeared by 0.1 eV, and their lifetimes, which would smooth peaks and dips, are left out.", "A reflectance is a flat surface's at normal incidence, and the colour is that of its mirror reflection in daylight. They and ε are means over polarisations. The film is free-standing and has that mean ε, and the sunlight is AM1.5G. The sphere is far smaller than the wavelength, and a value for a range is a mean over photon energy.", "r²SCAN puts the filled d bands of Cu too high, so any transitions from them begin too low, in a true metal by some tenths of an eV.", "The lowest plasmon is taken as the first energy at which ε₁ rises through zero with an ε₂ under 2, or under 5 if that zero is sharp. The strongest peak of energy loss can lie far higher. Over 8 eV ε₁ often grazes zero, so the plasmon can be many eV wide, and another zero could have counted. Its energy hasn't been tested against measurement."], "structure": {"cell": {"a": 4.266, "b": 3.624, "c": 10.371}, "sites": [["Y", "2a", 0, 0, 0], ["Sc", "2b", 0.5, 0, 0.2801], ["Pt", "2a", 0, 0, 0.7237], ["Cu", "2b", 0.5, 0, 0.5679]], "relaxed_in": "r²SCAN", "starting_structure": "a calculated one from the Alexandria database"}, "values": {"unscreened_plasma_energy_of_free_electrons_eV": 3.84, "least_unscreened_plasma_energy_over_polarisations_eV": 3.13, "polarisation_of_plasmon_and_onset": "along a", "lowest_plasmon_eV": 12.06, "interband_onset_eV": null, "reflectance_percent": {"450 nm": 44, "550 nm": 52, "633 nm": 55, "650 nm": 58}, "permittivity_at_633_nm": {"ε1": -4.6, "ε2": 11}, "interband_ε2": {"0.5 eV": 64, "0.75 eV": 65, "1 eV": 45, "1.25 eV": 29, "1.5 eV": 20, "2 eV": 12, "3 eV": 8.8, "5 eV": 7.2}, "plasmonic_quality_−ε1/ε2_at_633_nm": 0.4, "colour_CIELAB": {"L*": 77, "a*": 1, "b*": 8, "C*": 8}, "sunlight_absorbed_by_an_opaque_piece_percent": 39, "daylight_through_a_10_nm_film_percent": 36, "width_of_hyperbolic_range_eV": 0.0, "absorption_of_a_small_sphere_in_water_um2_per_um3": {"400 to 700 nm": 24, "700 to 1350 nm": 5.2}, "mean_interband_ε2_from_800_to_2500_nm": 44}, "ground_state": {"method": "r²SCAN", "program": "dft", "energy_above_hull_meV_per_atom": 55, "magnetic_order": "none"}, "notes_on_the_results": {"notes": ["The free electrons' plasma energy is 3.84 eV (4.2 along a, 4.1 along b and 3.1 along c). The plasmon is given for light polarised along a, where the crystal conducts best. That polarisation's ε₁ first rises through zero at 2.39 eV, but with an ε₂ of 10 that is too damped to count as a plasmon. The lowest zero that is sharp, or has little loss, is the plasmon at 12.06 eV.", "For light polarised along a, the ε₂ of the transitions between bands is already over 1 at 0.3 eV, the lowest energy that is looked at, so no onset is given. A clear window, in which it stays under 1 just above the plasmon, is looked for only where the plasmon lies under 5 eV.", "At 633 nm, by axis, ε is −2.8 + 10i along a, −3.7 + 14i along b and −7.2 + 10i along c. Depending on the polarisation, it reflects 49% along a, 54% along b and 61% along c, a contrast of 12 points.", "The absorption of a small sphere of it in water has no strong, clear peak between 0.5 and 5 eV, but rises to 69 μm² per μm³ by 5 eV. The sphere's plasmon needs ε₁ near −3.5 and a small ε₂.", "From 2.86 eV to 3.68 eV, ε₁ is negative for one polarisation and positive for another, and that is the widest of several such stretches. But to count as hyperbolic it has to be larger in size than ε₂ in both, and no such range is 0.05 eV wide. Within that stretch it comes nearest at 3.36 eV, where ε is −1.3 + 9.8i along a, 0.12 + 8.8i along b and 2.0 + 8.6i along c."]}, "run_times": {"this_property": ["r²SCAN single point with independent-particle optics (4 atoms, 756 k-points, 378-point k-mesh for the optics, 70 bands, k·p interpolation between the k-points): 50 s on 4 vCPUs (AMD EPYC)."]}}